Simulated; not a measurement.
{"formula": "C10H11Cl4CuN3", "space_group": "P-1", "property": "relaxed structure and formation energy", "method": {"name": "r²SCAN+rVV10", "program": "dft", "known_error": "On molecular and organic crystals with hydrogen in our tests, none with a Hubbard U, it put 14 formation energies 0.1 eV per atom below their measured enthalpies, and made volumes 5% too small, on average. Its competing phases and elements may have used any of our builds. Put on one zero, their energies agreed within 0.13 meV per atom in nine of ten, but about one magnetic run in fifty ended in another state."}, "notes": ["The hull is built from a list of measured and predicted phases of these elements, in the same method. Most of those were relaxed by a learned potential and then loosely by DFT, which in a few left the potential's cell as it was.", "In our tests the cohesive energies of 22 transition metals missed by 0.4 eV per atom on average, and a compound carries its elements' errors in proportion.", "The formation energy leaves out zero-point energy, which matters with so much hydrogen, and in our tests those of compounds rich in N–H bonds lay 0.06 to 0.19 eV per atom below their measured enthalpies.", "The cohesive energy is relative to free atoms, and not to free molecules.", "An organic compound can lie far above the hull and still keep, since its bonds change only over high barriers.", "The groups are judged by their atoms' distances, and leave out bonds to metals.", "A label such as C1 counts that element's sites, in the structure's order.", "The formation energy is relative to fcc Cu, graphite, N₂ molecules, H₂ molecules and Cl₂ molecules.", "Our list of phases has no other structure of this formula, so none was compared.", "r²SCAN binds monovalent Cu in halides too weakly against divalent Cu and the metal, by 0.3 to 0.5 eV for each Cu atom in our tests against measurement. So it makes the real CuCl, CuBr and CuI unstable, and halides with less Cu too stable.", "Without a U, the gap in r²SCAN+rVV10 of a compound with moments on an open d shell can be several times too narrow.", "r²SCAN+rVV10 can choose the wrong magnetic order, or give one to a crystal that really has none."], "caution": "Some of these results are doubtful; see the notes after them.", "structure": {"cell": {"a": 7.236, "b": 8.887, "c": 11.811, "alpha": 109.39, "beta": 95.25, "gamma": 107.03}, "sites": [["Cu", "2i", 0.196, 0.0073, 0.2679], ["C", "2i", 0.0869, 0.5868, 0.7813], ["C", "2i", 0.1127, 0.7507, 0.8548], ["C", "2i", 0.135, 0.5558, 0.6657], ["C", "2i", 0.2108, 0.6881, 0.6278], ["C", "2i", 0.2351, 0.853, 0.7053], ["C", "2i", 0.3741, 0.5053, 0.1447], ["C", "2i", 0.3802, 0.6159, 0.0833], ["C", "2i", 0.4063, 0.1525, 0.7394], ["C", "2i", 0.4772, 0.5705, 0.2635], ["C", "2i", 0.4896, 0.7864, 0.1399], ["N", "2i", 0.1826, 0.878, 0.8149], ["N", "2i", 0.3016, 0.9863, 0.6687], ["N", "2i", 0.4152, 0.2626, 0.6825], ["H", "2i", 0.0284, 0.4834, 0.8117], ["H", "2i", 0.0781, 0.7884, 0.9451], ["H", "2i", 0.1144, 0.4271, 0.6056], ["H", "2i", 0.1835, 0.9963, 0.8677], ["H", "2i", 0.2554, 0.6683, 0.5405], ["H", "2i", 0.2793, 0.9528, 0.5743], ["H", "2i", 0.2908, 0.3711, 0.1015], ["H", "2i", 0.2966, 0.567, -0.01], ["H", "2i", 0.3445, 0.2205, 0.5918], ["H", "2i", 0.4768, 0.4957, 0.3197], ["H", "2i", 0.5108, 0.1268, 0.9061], ["Cl", "2i", 0.0544, 0.2122, 0.8731], ["Cl", "2i", 0.2055, 0.858, 0.3886], ["Cl", "2i", 0.2828, 0.2634, 0.4214], ["Cl", "2i", 0.3251, 0.1076, 0.1307]], "relaxed_in": "r²SCAN+rVV10", "before_relaxation": {"source": "a measured one from the Crystallography Open Database", "space_group": "P-1", "cell": {"a": 7.786, "b": 8.984, "c": 11.696, "alpha": 108.21, "beta": 95.13, "gamma": 109.79}, "sites": [["Cu", "2i", 0.1967, 0.0093, 0.2674], ["C", "2i", 0.0806, 0.5845, 0.7869], ["C", "2i", 0.1062, 0.748, 0.857], ["C", "2i", 0.1327, 0.5545, 0.6738], ["C", "2i", 0.2097, 0.685, 0.6354], ["C", "2i", 0.2326, 0.8484, 0.7071], ["C", "2i", 0.3827, 0.5087, 0.1483], ["C", "2i", 0.393, 0.6191, 0.0855], ["C", "2i", 0.4058, 0.1498, 0.738], ["C", "2i", 0.478, 0.574, 0.2676], ["C", "2i", 0.4955, 0.7885, 0.1415], ["N", "2i", 0.1796, 0.8735, 0.8145], ["N", "2i", 0.302, 0.9827, 0.668], ["N", "2i", 0.415, 0.2578, 0.68], ["H", "2i", 0.0295, 0.4938, 0.8163], ["H", "2i", 0.07, 0.7726, 0.9349], ["H", "2i", 0.1128, 0.4405, 0.623], ["H", "2i", 0.1963, 0.9871, 0.8642], ["H", "2i", 0.2481, 0.6635, 0.5581], ["H", "2i", 0.2716, 0.9559, 0.5806], ["H", "2i", 0.3116, 0.3888, 0.1081], ["H", "2i", 0.3244, 0.575, 0.0018], ["H", "2i", 0.3423, 0.2147, 0.5975], ["H", "2i", 0.4697, 0.5017, 0.3141], ["H", "2i", 0.4991, 0.1364, 0.9024], ["Cl", "2i", 0.0618, 0.2005, 0.867], ["Cl", "2i", 0.2269, 0.8588, 0.3844], ["Cl", "2i", 0.2682, 0.262, 0.4201], ["Cl", "2i", 0.3347, 0.1048, 0.1307]]}}, "values": {"formation_energy_eV_per_atom": -0.243, "energy_above_hull_meV_per_atom": 213, "cohesive_energy_eV_per_atom": 4.61, "band_gap_eV": 1.31, "gap_is_direct": false, "least_direct_gap_eV": 1.32, "density_g_per_cm3": 1.88, "volume_Å3_per_atom": 11.55, "magnetic_order": "antiferromagnetic", "kind_of_order_is_decided_in_this_method": false, "net_moment_μB_per_formula_unit": 0.0, "covalent_groups_of_non_metals_per_formula_unit": {"C10H11N3": 1}, "dimensions_of_bonding": 0, "is_polar": false, "nearest_neighbours_Å": {"N–H": 1.03, "C–H": 1.08, "C–N": 1.35, "H–Cl": 2.02, "Cu–Cl": 2.24}, "neighbours": {"Cu": "4 Cl (1 at 2.24, 2 at 2.25 and 1 at 2.26 Å) [CuCl₄, with angles of 92 to 149°]", "C1, C3, C4, C6, C7 and C10": "1 H at 1.08 Å and 2 C at 1.37 to 1.40 Å (C–C–C 119 to 121°)", "C2 and C9": "1 H at 1.08 Å, 1 N at 1.35 Å and 1 C at 1.37 Å (N–C–C 120°)", "C5 and C8": "2 N at 1.35 to 1.37 Å and 1 C at 1.39 to 1.40 Å", "N1, N2 and N3": "1 H at 1.03 to 1.04 Å and 2 C at 1.35 to 1.37 Å (C–N–C 123 to 128°)", "H1, H2, H3, H5, H7, H8, H10 and H11": "1 C at 1.08 Å", "H4": "1 N at 1.03 Å, facing 1 Cl at 2.35 Å (N–H···Cl 145°)", "H6 and H9": "1 N at 1.03 to 1.04 Å, facing 1 Cl at 2.02 to 2.20 Å (N–H···Cl 151 to 172°)", "Cl1 and Cl4": "1 Cu at 2.24 to 2.25 Å", "Cl2 and Cl3": "1 H at 2.02 to 2.20 Å (bonded to another atom) and 1 Cu at 2.25 to 2.26 Å"}, "lowest_mixture_of_other_formulas": [{"formula": "NH4Cl", "space_group": "P-43m", "share_of_atoms": 0.569, "formation_energy_eV_per_atom": -0.706, "structure_is_from": "the Materials Project"}, {"formula": "C", "share_of_atoms": 0.345}, {"formula": "Cu3Cl4", "space_group": "I-42m", "share_of_atoms": 0.075, "formation_energy_eV_per_atom": -0.725, "structure_is_from": "OQMD"}, {"formula": "N2", "space_group": "P4_2/mnm", "share_of_atoms": 0.009, "formation_energy_eV_per_atom": -0.047, "structure_is_from": "the Materials Project"}, {"formula": "Cu", "share_of_atoms": 0.002}], "energy_above_that_mixture_meV_per_atom": 213}, "measured": ["Measured at 295 K: a = 7.786 Å, b = 8.984 Å, c = 11.696 Å, α = 108.21°, β = 95.13° and γ = 109.79° (Willett, Acta Crystallographica C, 1995; COD 2003763). The relaxed volume is 6.1% smaller. In the measured cell, the relaxed fractional coordinates put every atom but H within 0.18 Å of its measured place, and every H within 0.24 Å. A measured place of H is often rough, above all where it was found with X-rays, which hardly see H and put it too near the atom that it is bonded to."], "notes_on_the_results": {"notes": ["DFT reaches this structure both by itself and after a learned potential has taken the relaxation's first steps. No distortion of lower symmetry was looked for, except any that an order of spins or orbitals brings, so the crystal may be unstable against one.", "The lowest orders that were compared lie within 1 meV per magnetic atom of each other, so in this method the crystal would order only below about 10 K, if at all, unless other pairs of spins couple more strongly.", "Its volume ends 6% smaller and its cell's a ends 7% shorter than in the measured structure from which it began. The calculation leaves out thermal and zero-point expansion.", "The strongest bonds, judged by their lengths, form separate C₁₀H₁₁N₃ and CuCl₄ groups, and the shortest contact between those is H–Cl at 2.02 Å. Between atoms other than H it is N–Cl at 3.06 Å.", "The magnetic order is undecided, since the lowest states are too close to rank with confidence.", "The gap depends on the order: in r²SCAN+rVV10 and on the same k-points, another state, with a net moment of 1.0 μB per formula unit, has a gap that is 0.08 eV narrower.", "The band gap is indirect, from Γ to the zone-boundary point k = (0.5, 0, −0.5). The least direct gap lies at Γ. Here k is in the reciprocal axes of the conventional cell."]}, "run_times": {"relaxation_and_ground_state": ["The learned potential PET-MAD, first guess at the structure, which DFT may not use (58 atoms): 43 s on 4 vCPUs (AMD EPYC).", "r²SCAN+rVV10 single point, 32 runs: from 9 s (116 atoms, 6 k-points, spin-polarised, light settings) to 58 s (116 atoms, 20 k-points, spin-polarised, light settings) on 16 vCPUs, summing to 13 min.", "r²SCAN+rVV10 relaxation, 7 runs (spin-polarised): from 16 s (58 atoms, 12 k-points, 2 steps) to 1.8 min (58 atoms, 18 k-points, 11 steps) on 16 vCPUs, summing to 5.9 min.", "r²SCAN+rVV10 single point with band energies, 2 runs (58 atoms, 60 k-points, spin-polarised): 3.3 min (bands at 37 k-points) and 5.5 min (bands at 94 k-points) on 16 vCPUs (Intel Xeon).", "Together these used 7.5 vCPU-hours."]}}